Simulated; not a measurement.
{"formula": "NaBaPdH3", "space_group": "P6_3/mmc", "property": "electric field gradients and quadrupole couplings", "method": {"name": "r²SCAN", "program": "dft", "known_error": "In our tests on 74 crystals, 83 quadrupole couplings of various elements lay typically 10% from the measured ones, and within 25% four times in five, though small ones can be far off."}, "notes": ["The gradients are for atoms at rest. Vzz is the tensor's principal value of largest size. A coupling is the size of eQVzz/h, for the isotope's tabulated quadrupole moment Q (Stone, IAEA, INDC(NDS)-0833, 2021).", "Our tests had no ²H.", "The remaining notes are on the crystal's structure and ground state.", "The gap in r²SCAN is typically 20 to 30% too narrow, by our tests."], "structure": {"cell": {"a": 6.066, "c": 6.055}, "sites": [["Na", "2a", 0, 0, 0], ["Ba", "2c", "1/3", "2/3", 0.25], ["Pd", "2d", "1/3", "2/3", 0.75], ["H", "6h", 0.8312, 0.6624, 0.25]], "relaxed_in": "r²SCAN", "starting_structure": "a measured one from the Crystallography Open Database"}, "values": {"sites": {"Na": {"Vzz_1e21_V_per_m2": -0.116, "asymmetry": 0.0, "Vzz_axis": "along c", "isotope": "23Na", "quadrupole_coupling_size_MHz": 0.292, "highest_NQR_line_MHz": 0.146}, "Ba": {"Vzz_1e21_V_per_m2": 11.0, "asymmetry": 0.0, "isotope": "137Ba", "quadrupole_coupling_size_MHz": 62.7, "highest_NQR_line_MHz": 31.3}, "Pd": {"Vzz_1e21_V_per_m2": null}, "H": {"Vzz_1e21_V_per_m2": 0.75, "asymmetry": 0.12, "isotope": "2H", "quadrupole_coupling_size_MHz": 0.052, "highest_NQR_line_MHz": 0.04}}}, "ground_state": {"method": "r²SCAN", "program": "dft", "energy_above_hull_meV_per_atom": 0, "magnetic_order": "none"}, "notes_on_the_results": {"notes": ["In 10²¹ V/m², Vzz comes out as +35.6 (asymmetry 0.00) at Pd. That isn't given as a value, since it's what is left of large parts that cancel, on which our codes have disagreed."]}, "run_times": {"this_property": ["r²SCAN single point with electric field gradients (12 atoms, 6×6×6 k-mesh): 6 s on 4 vCPUs (AMD EPYC)."]}}